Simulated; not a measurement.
{"formula": "ZrGa3", "space_group": "I4/mmm", "property": "electron–phonon coupling and superconductivity", "method": {"name": "Harmonic phonons and their coupling to the electrons by linear response in r²SCAN, without spin–orbit coupling, and then the isotropic Eliashberg equations, with an assumed μ* of 0.13, the conventional value (arXiv:cond-mat/9604124), which we take at the phonons' root mean square energy", "program": "dft", "known_error": "In our tests on 39 superconductors it gave 0.3 to 5.5 times the measured transition temperature, and typically 1.3 times, on 20 its λ was typically 1.5 times the value inferred from experiment, and a few metals that hardly superconduct, or don't, got transitions of up to 12 K."}, "notes": ["The mesh of phonons stands for a supercell 12 Å wide. The electrons' smearing of 0.4 eV, with which the phonons were calculated, can hide a weak charge-density wave. For the sums over the Fermi surface, the phonons and their coupling were interpolated onto a much denser mesh.", "A transition temperature of zero means that none was found down to 0.1 K."], "caution": "Some of these results are doubtful; see the notes after them.", "values": {"electron_phonon_coupling_lambda": 0.27, "lambda_by_the_element_that_moves": {"Zr": 0.06, "Ga": 0.21}, "three_lowest_branches_share_of_lambda_percent": 20, "most_strongly_coupled_share_of_the_zone_that_gives_half_of_lambda_percent": 39, "superconducting_temperature_K": 0.0, "superconducting_temperature_at_other_mu_star_K": {"0.10": 0, "0.16": 0}, "superconducting_temperature_anisotropic_K": 0.0, "sommerfeld_coefficient_with_phonon_enhancement_mJ_per_K2_per_mol_of_formula_units": 2.5, "states_of_both_spins_at_fermi_level_per_eV_per_atom": 0.21, "plasma_energy_eV": 4.9, "root_mean_square_fermi_speed_1e6_m_per_s": 0.87, "coupling_weighted_logarithmic_mean_phonon_energy_meV": 16, "coupling_weighted_root_mean_square_phonon_energy_meV": 18, "lambda_times_mean_square_phonon_energy_meV2": 92, "phonon_energy_below_which_half_of_lambda_lies_meV": 17, "highest_phonon_energy_meV": 32}, "measured": ["Measured on ZrGa3 (tetragonal, I4/mmm): Sommerfeld coefficient 0.625 mJ/(K²·mol of atoms)."], "structure": {"cell": {"a": 3.951, "c": 17.465}, "sites": [["Zr", "4e", 0, 0, 0.1184], ["Ga", "4c", 0, 0.5, 0], ["Ga", "4d", 0, 0.5, 0.25], ["Ga", "4e", 0, 0, 0.3767]], "relaxed_in": "r²SCAN", "starting_structure": "a calculated one from the Materials Project"}, "ground_state": {"method": "r²SCAN", "program": "dft", "energy_above_hull_meV_per_atom": 0, "magnetic_order": "none"}, "notes_on_the_results": {"notes": ["With an eighth of the points on the mesh for the Fermi surface, λ comes out 13% higher. That is usually mostly the coarser mesh's own error, and no error bar. The full mesh's density of states is within 3% of the converged one. The phonons' own mesh wasn't refined. The phonons were calculated directly at none of the wavevectors that would double the primitive cell, so an instability there could be missed."]}, "run_times": {"this_property": ["r²SCAN single point, 2 runs (8 atoms): 7 s (64 k-points) and 16 s (675 k-points) on 4 vCPUs (AMD EPYC).", "r²SCAN relaxation (8 atoms, 400 k-points, 3 steps): 6 s on 16 vCPUs (AMD EPYC).", "r²SCAN DFPT electron–phonon coupling with its ground state, Boltzmann resistivity and Eliashberg equations (8 atoms, 243 k-points, 9-point q-mesh, 4,608-point fine k- and q-mesh): 55 min on 60 vCPUs (Intel Xeon).", "Together these used 55 vCPU-hours."]}}